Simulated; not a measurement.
{"formula": "Sr2PdCu3As4", "space_group": "P-4m2", "property": "orbital make-up of the electronic states", "method": {"name": "r²SCAN, with Löwdin's projections of the states", "program": "our DFT code", "known_error": "In our tests on 61 crystals, our DFT code and VASP agreed within 0.05 eV on a centre and 1 point on a share nine times in ten, but another choice of orbitals often changes a share by 10 to 60% of itself, and typically moves a centre by 0.1 eV, or by 0.3 for an early metal's d and 0.7 for a metal's p."}, "notes": ["Our DFT code projects the states on free atoms' orbitals, made orthogonal by Löwdin's method, and our own script averages over energy, so counts and shares are approximate.", "A shell's centre is the mean energy of the middle 80% of its filled states, over all its element's atoms, and its marks are the means around their 10% and 90% points. Its count includes its share of the bonds, so a formally empty shell has one too.", "Energies are from the Fermi level, and states are counted down to −12 eV, or −17 for As 4s and As 4p. A shell may have gaps between its marks, so its centre is a mean and needn't be a level. Weight in a distant band can pull a mark far out, and the centre too.", "Densities of states are of both spins, and are converged to about 5%, except beside narrow peaks and in dips. Those at the Fermi level are averaged over about 0.1 eV, so beside a steep edge they take in its tail.", "The rest of the states lies in shells that aren't named, such as most elements' outer s, or in no orbital, as between the atoms. Most metals' empty p shells aren't projected on, so their neighbours' counts and shares take in part of that weight.", "The empty d shell of Sr is projected on for the shares, and not for the counts.", "The d shell of Sr is wide enough to take in part of the neighbours' states, so its weight at the Fermi level can be too high."], "values": {"filled_shells": {"Pd 4d": {"electrons_per_atom": 9.4, "centre_eV": -3.16, "lower_mark_eV": -4.8, "upper_mark_eV": -1.2}, "Cu 3d": {"electrons_per_atom": 9.7, "centre_eV": -3.29, "lower_mark_eV": -4.5, "upper_mark_eV": -2.1}, "As 4s": {"electrons_per_atom": 1.8, "centre_eV": -11.23, "lower_mark_eV": -12.6, "upper_mark_eV": -5.3}, "As 4p": {"electrons_per_atom": 4.1, "centre_eV": -3.46, "lower_mark_eV": -5.8, "upper_mark_eV": -0.7}}, "states_at_the_fermi_level_per_eV_per_atom": 0.41, "mean_states_per_eV_per_atom_in_ranges_from_the_fermi_level": {"−1.5 to 0 eV": 0.5, "−0.3 to 0 eV": 0.37, "0 to 0.3 eV": 0.41, "0 to 1.5 eV": 0.23}, "shares_at_the_fermi_level_percent": {"As 4p": 53, "Cu 3d": 14, "Pd 4d": 13, "Sr 4d": 11, "As 4s": 3, "the rest": 6}, "states_at_the_fermi_level_per_eV_per_atom_of_its_element": {"Sr 4d": 0.22, "Pd 4d": 0.52, "Cu 3d": 0.19, "As 4s": 0.032, "As 4p": 0.54}}, "structure": {"cell": {"a": 4.361, "c": 9.958}, "sites": [["Sr", "2g", 0, 0.5, 0.25], ["Pd", "1a", 0, 0, 0], ["Cu", "1b", 0.5, 0.5, 0], ["Cu", "2g", 0, 0.5, 0.621], ["As", "1c", 0.5, 0.5, 0.5], ["As", "1d", 0, 0, 0.5], ["As", "2g", 0, 0.5, 0.8666]], "relaxed_in": "r²SCAN", "starting_structure": "a calculated one from the Alexandria database"}, "ground_state": {"method": "r²SCAN", "program": "our DFT code", "energy_above_hull_meV_per_atom": 26, "magnetic_order": "none"}, "notes_on_the_results": {"notes": ["Within 1.5 eV of the Fermi level the density of states, per eV and atom and averaged over about 0.1 eV, is highest (0.66) at −1.40 eV. Within 1.5 eV of the Fermi level it is lowest (0.11) at +1.20 eV."]}, "run_times": {"this_property": ["Our DFT code, r²SCAN single point with density of states, 2 runs (10 atoms, 256 k-points, 1,575-point k-mesh for the density of states): 32 s each on 16 vCPUs (AMD EPYC).", "Of these, the runs added for the analysis of the shells (methods run: r²SCAN) used 8.5 vCPU-minutes.", "Of these, the runs added for the analysis of the Fermi level (methods run: r²SCAN) used 8.5 vCPU-minutes.", "A calculation may also rest on runs that weren't added for it."]}}